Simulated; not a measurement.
{"formula": "ScRu4Ga3", "space_group": "Pmmm", "property": "plasma frequency and Fermi velocity", "method": {"name": "r²SCAN", "program": "The DFT code and BoltzTraP2 26.3.1", "known_error": "In our tests on 28 metals, its plasma frequencies missed the measured ones by 13% in the median and were mostly too high, most of all in the magnets Fe and FeSn, at 1.7 and 2.6 times the measured."}, "notes": ["BoltzTraP2 interpolated the bands from 770 irreducible k-points. The sums over the Fermi surface are at 300 K, without spin–orbit coupling. The plasma frequency is Drude's, unscreened. All electrons are taken to have one mean free path λ, which isn't calculated. Correlations that make electrons heavier are left out.", "These are the figures of the magnetic order that is given, and can change much with that order.", "The remaining notes are on the crystal's structure and ground state.", "r²SCAN can give a metal moments that are too large, or that the real one lacks, and can choose the wrong order."], "caution": "The crystal's structure or ground state is in some doubt; see the notes after the results.", "values": {"plasma_frequency_eV": 4.71, "rms_fermi_velocity_1e5_m_per_s": 4.58, "resistivity_times_mean_free_path_1e-16_ohm_m2": 11.7, "lowest_plasma_frequency_eV": 3.22, "highest_plasma_frequency_eV": 6.11, "resistivity_times_mean_free_path_along_best_axis_1e-16_ohm_m2": 7.47, "resistivity_times_mean_free_path_along_worst_axis_1e-16_ohm_m2": 22.7, "spin_polarisation_of_current_percent": 7}, "structure": {"cell": {"a": 3.098, "b": 4.26, "c": 8.578}, "sites": [["Sc", "1a", 0, 0, 0], ["Ru", "1f", 0.5, 0.5, 0], ["Ru", "1h", 0.5, 0.5, 0.5], ["Ru", "2s", 0.5, 0, 0.2654], ["Ga", "1c", 0, 0, 0.5], ["Ga", "2r", 0, 0.5, 0.2462]], "relaxed_in": "r²SCAN", "starting_structure": "a calculated one from the Alexandria database"}, "ground_state": {"method": "r²SCAN", "program": "dft", "energy_above_hull_meV_per_atom": 25, "magnetic_order": "ferromagnetic", "kind_of_order_is_decided_in_this_method": false}, "notes_on_the_results": {"notes": ["The plasma frequency is 6.11 eV along a, 4.33 along b and 3.22 along c, with a root mean square of 4.71.", "The resistivity times λ is 7.47 × 10⁻¹⁶ Ω m² along a, 12.7 along b and 22.7 along c, with a harmonic mean of 11.7.", "The mean plasma frequency is 3.44 eV for the majority spin and 3.21 eV for the minority spin, which add in squares. In these sums the two spins have 0.19 and 0.39 states per eV and atom, with root-mean-square velocities of 5.87 and 3.80 × 10⁵ m/s. With one relaxation time, the current's spin polarisation is 7%, in favour of the majority spin.", "The remaining notes are on the crystal's structure and ground state.", "The magnetic order is undecided, since the lowest states are too close to rank with confidence.", "The ground state leaves out spin–orbit coupling, which is strong on Ru, and can change or remove the moments, and with them the order and any gap."]}, "run_times": {"this_property": ["r²SCAN single point with band energies, 5 runs (8 atoms, 704 k-points, spin-polarised): from 16 s (bands at 120 k-points) to 25 s (bands at 320 k-points) on 16 vCPUs (AMD EPYC), summing to 1.8 min.", "BoltzTraP2, band interpolation and Boltzmann transport, 3 runs (8 atoms, 14 bands): from 9 s (120 irreducible k-points) to 13 s (770 irreducible k-points) on 4 vCPUs (Intel Xeon), summing to 32 s.", "Together these used 31 vCPU-minutes."]}}